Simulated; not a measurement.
{"series": "Capture at the levels of Li_Al–Si_Al in wurtzite AlN", "what_changes": "the charge", "about": "These values are gathered from the members' own records, and the series may have further members that aren't given here. A pair of members is compared in the methods that have both. The methods disagree on it if two put it in opposite orders, each by more than any stated margin, and it's otherwise too close to tell if one is within that margin. Signs are counted likewise. A percentage is null where the mean size is within the margin. Agreement between methods doesn't show that they're right.", "quantities": [{"quantity": "the level above the valence band, in eV", "methods_and_checks": ["DFT, in supercells of 120 to 224 sites, with the screened hybrid HSE06, r²SCAN with 1/ε∞ of exact exchange (DD-r²SCAN), the middle-range hybrid HISS and plain r²SCAN. Each has its own band edges and its own curves, along the line between the two charges' minima. A small v is a vacancy. HSE06's levels passed their lab check, missing 55 measured ones, mostly in Si, Ge and GaN, by 0.13 eV on average (10% of the gap), while HISS's and r²SCAN's failed it. HSE06's differences within a host missed by 0.14 eV, nearly their own mean size, its only three in oxides were about 0.4 eV too shallow, and no gate oxide or silicon nitride was checked."], "members": [{"member": "(+1/0)", "note": "Its own record has further notes.", "HSE06": 0.65, "DD-r²SCAN": 1.2, "HISS": 1.15, "r²SCAN": 0.16}, {"member": "(0/-1)", "HSE06": 1.34, "DD-r²SCAN": 1.88, "HISS": 1.81, "r²SCAN": 0.89}], "agreement": {"margin": 0.03, "all methods": {"on_each_member's_sign": {"agree": 2, "disagree": 0}, "on_each_pair's_order": {"disagree": 0}}, "DD-r²SCAN against HSE06": {"on_each_member's_sign": {"agree": 2, "disagree": 0}, "on_each_pair's_order": {"disagree": 0}, "mean_difference": 0.545, "mean_absolute_difference_as_percent_of_the_mean_size": 54.8, "mean_absolute_difference_in_changes_between_members_as_percent_of_their_mean_size": 1.4}, "HISS against HSE06": {"on_each_member's_sign": {"agree": 2, "disagree": 0}, "on_each_pair's_order": {"disagree": 0}, "mean_difference": 0.485, "mean_absolute_difference_as_percent_of_the_mean_size": 48.7, "mean_absolute_difference_in_changes_between_members_as_percent_of_their_mean_size": 4.3}, "r²SCAN against HSE06": {"on_each_member's_sign": {"agree": 2, "disagree": 0}, "on_each_pair's_order": {"disagree": 0}, "mean_difference": -0.47, "mean_absolute_difference_as_percent_of_the_mean_size": 47.2, "mean_absolute_difference_in_changes_between_members_as_percent_of_their_mean_size": 5.8}}}, {"quantity": "the mean of the two charges' relaxation energies, in eV", "methods_and_checks": ["DFT, in supercells of 120 to 224 sites, with the screened hybrid HSE06, r²SCAN with 1/ε∞ of exact exchange (DD-r²SCAN), the middle-range hybrid HISS and plain r²SCAN. Each has its own band edges and its own curves, along the line between the two charges' minima. A small v is a vacancy. These missed their lab check: 20 in HSE06, mostly in GaN, were too large by 0.17 eV on average (53% of their mean), as an offset and not a factor, though changes within a host were good to 28%."], "members": [{"member": "(+1/0)", "note": "Its own record has further notes. r²SCAN's rests on an extended curve. In HSE06, DD-r²SCAN, HISS and r²SCAN Li_Al–Si_Al(0) changes its electronic state on the way to the conduction band, probably as its remaining hole hops to the carrier's atom.", "HSE06": 0.74, "DD-r²SCAN": 0.89, "HISS": 0.98, "r²SCAN": 0.52}, {"member": "(0/-1)", "HSE06": 0.82, "DD-r²SCAN": 0.92, "r²SCAN": 0.64}]}, {"quantity": "the classical barrier to capturing a hole, in eV, where the level is in the gap and the curves give one under 2.5", "methods_and_checks": ["DFT, in supercells of 120 to 224 sites, with the screened hybrid HSE06, r²SCAN with 1/ε∞ of exact exchange (DD-r²SCAN), the middle-range hybrid HISS and plain r²SCAN. Each has its own band edges and its own curves, along the line between the two charges' minima. A small v is a vacancy. These missed their lab check: half of 16 in HSE06 were 0.12 to 2.3 eV where the measured activation energy is under 0.09, so a high one doesn't show that the real capture is slow."], "members": [{"member": "(+1/0)", "note": "Its own record has further notes. HSE06's, DD-r²SCAN's and HISS's rest on an extended curve.", "HSE06": 0.01, "DD-r²SCAN": 0.04, "HISS": 0.01, "r²SCAN": 0.07}, {"member": "(0/-1)", "note": "HSE06's, DD-r²SCAN's, HISS's and r²SCAN's rest on an extended curve.", "r²SCAN": 0.09}]}]}